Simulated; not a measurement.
{"formula": "LaCeH2Se2", "space_group": "P-6m2", "property": "orbital make-up of the electronic states", "method": {"name": "r²SCAN, with Löwdin's projections of the states", "program": "our DFT code", "known_error": "In our tests on 61 crystals, our DFT code and VASP agreed within 0.05 eV on a centre and 1 point on a share nine times in ten, but another choice of orbitals often changes a share by 10 to 60% of itself, and typically moves a centre by 0.1 eV, or by 0.3 for an early metal's d and 0.7 for a metal's p."}, "notes": ["Our DFT code projects the states on free atoms' orbitals, made orthogonal by Löwdin's method, and our own script averages over energy, so counts and shares are approximate.", "A shell's centre is the mean energy of the middle 80% of its filled states, over all its element's atoms, and its marks are the means around their 10% and 90% points. Its count includes its share of the bonds, so a formally empty shell has one too.", "The shares of the highest filled and the lowest empty state are means over any states that are degenerate with them. Those within 0.3 eV can differ, since a flatter band nearby can outweigh that state.", "The rest of the states lies in shells that aren't named, such as most elements' outer s, or in no orbital, as between the atoms. Most metals' empty p shells aren't projected on, so their neighbours' counts and shares take in part of that weight.", "The d shells of La and Ce are wide enough to take in part of the neighbours' states, so their weight in the filled states can be too high.", "The f shell of La is empty in the free atom, so its count is mixed in from other states, and its weight in the filled states depends much on the projection.", "r²SCAN puts the empty f levels of La too low, so their share of the lowest empty states can be too high.", "These states are calculated without spin–orbit coupling, which would split Ce 4f and Se 4p.", "The remaining notes are on the crystal's structure and ground state.", "r²SCAN leaves the 4f electron of trivalent Ce at the Fermi level, which can make an insulator a metal. A partly filled 4f shell has several states in r²SCAN, and a calculation can end in one that is up to 0.1 eV per atom above the lowest.", "Beside the open 4f shell of trivalent Ce, Eu or Yb, the gap in r²SCAN usually opens at the 4f levels, and was 4 to 8 times too narrow in our tests on five oxides.", "r²SCAN can choose the wrong magnetic order, or give one to a crystal that really has none."], "caution": "The crystal's structure or ground state is in some doubt; see the notes after the results.", "values": {"filled_shells": {"La 5d": {"electrons_per_atom": 1.9, "centre_eV": null, "lower_mark_eV": null, "upper_mark_eV": -2.2}, "La 4f": {"electrons_per_atom": 0.2, "centre_eV": -2.51, "lower_mark_eV": -3.8, "upper_mark_eV": -2.0}, "Ce 5d": {"electrons_per_atom": 1.9, "centre_eV": null, "lower_mark_eV": null, "upper_mark_eV": -2.2}, "Ce 4f": {"electrons_per_atom": 1.2, "centre_eV": -0.3, "lower_mark_eV": -2.4, "upper_mark_eV": 0.0}, "H 1s": {"electrons_per_atom": 1.1, "centre_eV": -3.38, "lower_mark_eV": -4.8, "upper_mark_eV": -2.1}, "Se 4p": {"electrons_per_atom": 4.5, "centre_eV": -3.04, "lower_mark_eV": -4.4, "upper_mark_eV": -2.2}}, "shares_within_0.3_eV_of_the_valence_band_top_percent": {"Ce 4f": 96, "Ce 5d": 2, "Se 4p": 1}, "shares_within_0.3_eV_of_the_conduction_band_bottom_percent": {"Ce 4f": 92, "Ce 5d": 3, "La 5d": 2, "La 4f": 1, "Se 4p": 1, "the rest": 1}, "shares_of_the_highest_filled_state_percent": {"Ce 4f": 94, "Se 4p": 2, "Ce 5d": 2, "H 1s": 1, "La 5d": 1}, "shares_of_the_lowest_empty_state_percent": {"Ce 4f": 31, "Ce 5d": 25, "La 5d": 22, "La 4f": 12, "H 1s": 2, "the rest": 8}}, "structure": {"cell": {"a": 4.093, "c": 8.038}, "sites": [["La", "1a", 0, 0, 0], ["Ce", "1d", "1/3", "2/3", 0.5], ["H", "1b", 0, 0, 0.5], ["H", "1c", "1/3", "2/3", 0], ["Se", "2i", "2/3", "1/3", 0.2524]], "relaxed_in": "r²SCAN", "starting_structure": "a calculated one from the Open Quantum Materials Database"}, "ground_state": {"method": "r²SCAN", "program": "our DFT code", "energy_above_hull_meV_per_atom": 1, "magnetic_order": "antiferromagnetic", "kind_of_order_is_decided_in_this_method": false}, "notes_on_the_results": {"notes": ["Part of La 5d lies far down, among the s bands, which pull its lower mark down to −8.9 eV, and can pull its centre too, which comes out at −3.50 eV, so neither is given as a value.", "Part of Ce 5d lies far down, among the s bands, which pull its lower mark down to −8.8 eV, and can pull its centre too, which comes out at −3.46 eV, so neither is given as a value.", "Energies are from the valence-band top, and states are counted down to −12 eV, or −17 for La 5d, Ce 5d and Se 4p. A shell may have gaps between its marks, so its centre is a mean and needn't be a level. Weight in a distant band can pull a mark far out, and the centre too.", "The remaining notes are on the crystal's structure and ground state.", "The magnetic order is undecided, since the states that were compared may fill their orbitals differently."]}, "run_times": {"this_property": ["Our DFT code, r²SCAN single point with density of states (24 atoms, 4×4×4 k-mesh, 392-point k-mesh for the density of states, spin-polarised): 3.3 min on 16 vCPUs (Intel Xeon)."]}}